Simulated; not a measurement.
{"formula": "K2BaNpSe4", "space_group": "P2/m", "property": "electric field gradients and quadrupole couplings", "method": {"name": "r²SCAN+rVV10", "program": "dft", "known_error": "In our tests on 74 crystals, none a known magnet or with a U, 83 quadrupole couplings lay typically 10% from the measured ones, but small ones can be far off, and in four salts with nearly degenerate d orbitals Fe's Mössbauer splittings were mostly 1.6 to 3 times too large."}, "notes": ["The gradients are for atoms at rest. Vzz is the tensor's principal value of largest size. A coupling is the size of eQVzz/h, for the isotope's tabulated quadrupole moment Q (Stone, IAEA, INDC(NDS)-0833, 2021). A site's number counts its element's sites in the structure's order.", "Spin–orbit coupling is left out, which can move the gradients at and beside Np. In our tests it moved some heavy elements' by next to nothing, and Bi's in Bi₂Se₃ by over half.", "The gradients are those of the magnetic state, whose order, uneven filling of the orbitals or slight distortion can give a site a gradient or an asymmetry that the structure's symmetry forbids. Where it makes a site's atoms differ, the largest is given. An NQR line leaves out the hyperfine field of that order, which would split it.", "The remaining notes are on the crystal's structure and ground state.", "A partly filled 5f shell has several states in r²SCAN, and a calculation can end in one that is up to 0.1 eV per atom above the lowest, with another gap and another ranking of the magnetic orders.", "The ground state's moments on neptunium are the spins alone, without the orbital moments that spin–orbit coupling brings. The real moments on neptunium, and their order, may be quite different, or they may vanish.", "r²SCAN puts the filled 5f levels of neptunium too high and the empty ones too low, so the real gap may be much wider than r²SCAN's.", "r²SCAN+rVV10 can choose the wrong magnetic order, or give one to a crystal that really has none."], "caution": "Some of these results are doubtful; see the notes after them.", "values": {"sites": {"K1": {"Vzz_1e21_V_per_m2": -0.91, "asymmetry": 0.15, "Vzz_axis": "at 40° to its shortest bond (to Se)", "isotope": "39K", "quadrupole_coupling_size_MHz": 1.32, "highest_NQR_line_MHz": 0.664}, "K2": {"Vzz_1e21_V_per_m2": -1.25, "asymmetry": 0.92, "Vzz_axis": "at 50° to its shortest bond (to Se)", "isotope": "39K", "quadrupole_coupling_size_MHz": 1.82, "highest_NQR_line_MHz": 1.03}, "Ba": {"Vzz_1e21_V_per_m2": -7.66, "asymmetry": 0.95, "isotope": "137Ba", "quadrupole_coupling_size_MHz": 43.7, "highest_NQR_line_MHz": 25.0}, "Np": {"Vzz_1e21_V_per_m2": null}, "Se1": {"Vzz_1e21_V_per_m2": 5.58, "asymmetry": 0.4}, "Se2": {"Vzz_1e21_V_per_m2": -7.19, "asymmetry": 0.09}}}, "structure": {"cell": {"a": 7.89, "b": 4.395, "c": 7.882, "beta": 108.5}, "sites": [["K", "1a", 0, 0, 0], ["K", "1e", 0.5, 0.5, 0], ["Ba", "1f", 0, 0.5, 0.5], ["Np", "1g", 0.5, 0, 0.5], ["Se", "2m", 0.2782, 0, 0.7161], ["Se", "2n", 0.2892, 0.5, 0.2915]], "relaxed_in": "r²SCAN+rVV10", "starting_structure": "a calculated one from the Alexandria database"}, "ground_state": {"method": "r²SCAN+rVV10", "program": "dft", "energy_above_hull_meV_per_atom": 51, "magnetic_order": "ferromagnetic", "kind_of_order_is_decided_in_this_method": false}, "notes_on_the_results": {"notes": ["In 10²¹ V/m², Vzz comes out as −17.7 (asymmetry 0.47) at Np. That isn't given as a value, since the f shell may be partly filled, and this calculation can't be relied on for which of its orbitals are filled.", "Where the asymmetry is near 1, Vzz's sign and axis say little.", "The remaining notes are on the crystal's structure and ground state.", "The magnetic order is undecided, since the states that were compared may fill their orbitals differently."]}, "run_times": {"this_property": ["r²SCAN+rVV10 single point with electric field gradients (8 atoms, 144 k-points, spin-polarised): 46 s on 16 vCPUs (Intel Xeon)."]}}